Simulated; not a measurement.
{"formula": "C4H16N2O8S2Zn", "space_group": "C2/m", "property": "spin–orbit splittings at the band edges", "method": {"name": "r²SCAN with spin–orbit coupling", "program": "dft", "known_error": "In our tests on 11 semiconductors with no atom heavier than tellurium, r²SCAN's split-off energies were typically 5% under the measured ones (in Carrier and Wei, arXiv:cond-mat/0403409), while its gaps are usually too narrow, and its spin splittings have had only one test against measurement (Sakano et al., arXiv:1205.3005)."}, "notes": ["The bands, and so the gap, were made self-consistent with spin–orbit coupling, with no atom moved.", "The crystal has an inversion, which with time reversal keeps every level twofold, so no band's spins are split.", "Coordinates of k are in the reciprocal axes of the conventional cell.", "The remaining notes are on the crystal's structure and ground state.", "The gap in r²SCAN+rVV10 is typically 20 to 30% too narrow, by our tests."], "structure": {"cell": {"a": 17.098, "b": 9.171, "c": 8.833, "beta": 119.75}, "sites": [["N", "4i", 0.1521, 0, 0.4296], ["N", "4i", 0.3242, 0, 0.0903], ["H", "4i", 0.1037, 0, 0.3005], ["H", "4i", 0.2141, 0, 0.437], ["H", "4i", 0.26, 0, -0.0183], ["H", "4i", 0.3714, 0, 0.0509], ["H", "8j", 0.0847, 0.1351, 0.52], ["H", "8j", 0.0995, 0.3692, 0.6905], ["H", "8j", 0.1494, 0.2283, 0.4418], ["H", "8j", 0.1692, 0.2714, 0.885], ["H", "8j", 0.2044, 0.1362, 0.6472], ["H", "8j", 0.2189, 0.3649, 0.7752], ["Zn", "4g", 0, 0.2562, 0], ["C", "8j", 0.1471, 0.1352, 0.5156], ["C", "8j", 0.1653, 0.3661, 0.8076], ["O", "4i", 0.1357, 0, 0.1051], ["O", "4i", 0.1439, 0, 0.8377], ["O", "4i", 0.3343, 0, 0.5733], ["O", "4i", 0.4947, 0, 0.783], ["O", "8j", 0.0245, 0.1315, 0.8481], ["O", "8j", 0.1091, 0.3677, 0.1544], ["S", "4i", 0.0852, 0, 0.9147], ["S", "4i", 0.4035, 0, 0.757]], "relaxed_in": "r²SCAN+rVV10", "starting_structure": "a measured one from the Crystallography Open Database"}, "values": {"r²SCAN_gap_without_the_coupling_eV": 5.58, "r²SCAN_gap_with_the_coupling_eV": 5.58, "valence_top_at": "near k = (0, 0.33, 0.5)", "conduction_bottom_at": "Γ", "valence_spin_splitting_meV": 0, "valence_spin_splitting_coefficient_α_eV_Å": 0, "conduction_spin_splitting_meV": 0, "conduction_spin_splitting_coefficient_α_eV_Å": 0}, "ground_state": {"method": "r²SCAN+rVV10", "program": "dft", "energy_above_hull_meV_per_atom": 139, "magnetic_order": "none"}, "notes_on_the_results": {"notes": ["Without the coupling, neither edge is a threefold level that lies clear of the other bands, so no split-off energy is given.", "The remaining notes are on the crystal's structure and ground state.", "Its volume ends 6% smaller than in the measured structure from which it began. The calculation leaves out thermal and zero-point expansion."]}, "run_times": {"this_property": ["r²SCAN single point, 2 runs (66 atoms): 8 s (16 k-points) and 17 s (72 k-points) on 16 vCPUs (AMD EPYC).", "r²SCAN single point with band energies, 2 runs (66 atoms, 16 k-points): 14 s (bands at 26 k-points) and 23 s (bands at 65 k-points) on 16 vCPUs (AMD EPYC).", "r²SCAN+SOC single point with band energies (66 atoms, 16 k-points, with a search for the band edges over many further k-points): 48 s on 16 vCPUs (AMD EPYC).", "Together these used 29 vCPU-minutes."]}}